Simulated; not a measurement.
{"formula": "Ba2Gd2Si4O13", "space_group": "C2/c", "property": "refractive index and optical absorption", "method": {"name": "r²SCAN by independent particles, moved to HSE06's gap, without excitons, local fields, phonons or spin–orbit coupling", "program": "dft", "known_error": "We have no test on magnets, and in our tests on 54 other crystals with direct gaps over 1.2 eV, it missed the refractive index measured below the gap by 3% on average."}, "notes": ["In a magnet one shift for all transitions is crude, and those within an ion's own shell, which colour many such crystals, are missing. r²SCAN misplaces the f levels of Gd, so the transitions from or to them are unreliable.", "The onsets share the error of HSE06's gap. In our tests on 19 crystals other than halides to which it gave over 6 eV, HSE06 missed the measured gap, mostly an edge of absorption, by 0.65 eV on average, and was usually too narrow.", "The remaining notes are on the crystal's structure and ground state.", "The gap in r²SCAN is typically 20 to 30% too narrow, by our tests.", "r²SCAN can choose the wrong magnetic order, or give one to a crystal that really has none."], "caution": "The crystal's structure or ground state is in some doubt; see the notes after the results.", "structure": {"cell": {"a": 12.919, "b": 5.228, "c": 17.552, "beta": 104.08}, "sites": [["Ba", "8f", 0.1627, 0.0036, 0.3331], ["Gd", "8f", 0.1144, 0.0108, 0.5845], ["Si", "8f", 0.0623, 0.4541, 0.1836], ["Si", "8f", 0.1186, 0.4667, 0.9566], ["O", "4e", 0, 0.3549, 0.25], ["O", "8f", 0.0188, 0.3566, 0.4004], ["O", "8f", 0.071, 0.178, 0.9622], ["O", "8f", 0.0813, 0.2445, 0.6892], ["O", "8f", 0.1572, 0.4006, 0.5411], ["O", "8f", 0.1647, 0.2727, 0.1932], ["O", "8f", 0.2063, 0.4579, 0.9043]], "relaxed_in": "r²SCAN", "starting_structure": "a measured one from the Crystallography Open Database"}, "values": {"refractive_index_at_long_wavelengths": 1.73, "electronic_permittivity": 2.98, "refractive_index_at_589_nm": 1.74, "refractive_index_at_589_nm_by_polarisation": {"at 27° from a": 1.73, "at 13° from c": 1.74, "along b": 1.75}, "birefringence_at_long_wavelengths": 0.022, "birefringence_at_589_nm": 0.023, "abbe_number": 69, "onset_of_direct_absorption_at_1_per_μm_eV": 6.74, "onset_above_band_gap_eV": 0.09, "onset_of_direct_absorption_at_10_per_μm_eV": 8.12, "direct_absorption_at_589_nm_per_μm": 0, "efficiency_of_an_ideal_solar_cell_0.5_μm_thick_by_direct_absorption_percent": 0.0}, "ground_state": {"method": "r²SCAN", "program": "dft", "energy_above_hull_meV_per_atom": 0, "magnetic_order": "antiferromagnetic", "kind_of_order_is_decided_in_this_method": false}, "notes_on_the_results": {"notes": ["Every transition is moved up by 1.65 eV, which makes the least direct gap 6.65 eV, as in HSE06. That is also its band gap.", "The transition across r²SCAN's least direct gap, at Γ, is forbidden or nearly so: its Kane energy 2|p|²/m is under 0.01 eV. The first transition at that point whose mean Kane energy is 1 eV or more lies 1.25 eV higher.", "Some polarisation reaches 1 per μm at 6.71 eV, and at 6.82 eV all of them do, a spread of 0.11 eV. The first polarisation lies along b and the last nearly perpendicular to the ab plane, 90° apart.", "Up to 14 eV, the mean ε₂, smoothed by 0.1 eV, has a peak of 3.8 at 10.5 eV.", "The remaining notes are on the crystal's structure and ground state.", "The magnetic order is undecided, since the lowest states are too close to rank with confidence."]}, "run_times": {"this_property": ["HSE06 single point with band energies (42 atoms, 12 k-points, bands at 3 k-points, spin-polarised): 95 s on 16 vCPUs (AMD EPYC).", "r²SCAN single point with independent-particle optics (42 atoms, 80 k-points, 40-point k-mesh for the optics, 342 bands, k·p interpolation between the k-points, spin-polarised): 4.0 min on 16 vCPUs (AMD EPYC).", "r²SCAN single point with independent-particle optics (42 atoms, 80 k-points, 1 k-point for the optics, 146 empty bands, spin-polarised): 4.1 min on 16 vCPUs (AMD EPYC).", "Together these used 2.6 vCPU-hours."]}}